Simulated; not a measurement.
{"series": "MoCp(CO)2(NO)* → MoCp(CO)(NO)* + CO* (Cp is cyclopentadienyl, C5H5) on Mo(321)", "what_changes": "the layer that covers the face", "about": "These values are gathered from the members' own records, and the series may have further members that aren't given here. A pair of members is compared in the methods that have both. The methods disagree on it if two put it in opposite orders, each by more than any stated margin, and it's otherwise too close to tell if one is within that margin. Signs are counted likewise. A percentage is null where the mean size is within the margin. Agreement between methods doesn't show that they're right.", "quantities": [{"quantity": "the top above the free molecule, in eV", "methods_and_checks": ["Plane-wave PAW DFT. rev-vdW-DF2 made the structures and vibrations, from starts that learned potentials proposed, and r²SCAN+rVV10, optB88-vdW and RPBE are single points on those structures. optB88-vdW is close kin to rev-vdW-DF2, so their agreement shows little. RPBE has no dispersion, so it binds large fragments too weakly, to the slab and to each other. A star marks what is adsorbed. Energies are electronic, with no zero-point energy unless they say so. PET-MAD ran with D3 dispersion. A covered cell keeps its whole layer, and no barrier to getting through that is counted. Against 15 barriers of small molecules on Ru, Rh, Ir and NiAl, derived from measurements (three are those of functionals that match molecular beams, one of them RPBE), the mean absolute error was 0.41 eV (46% of the mean size) in rev-vdW-DF2, 0.50 (55%) in r²SCAN+rVV10, 0.35 (39%) in optB88-vdW and 0.16 (18%) in RPBE. On average rev-vdW-DF2 put the 7 from the gas 0.56 eV (77%) too low, the 5 splittings on the surface 0.29 eV (31%) too low and the 3 recombinations 0.28 eV (22%) too high. In rev-vdW-DF2, 29 differences between them of over 0.2 eV (0.87 on average) were 58% off, and 86% had the right sign. So rev-vdW-DF2 missed our pass mark (0.2 eV and 25%, with differences under 50% off and 85% right in sign). RPBE met it. Trends between faces are barely tested. No measured case had a halogen, a precursor or a large ligand, or was on Mo or a silicide. That check is of clean faces. Among spectators only two values were checked, water's binding among O on Ru and CO's barrier to burning among O on Rh (with 0.44 of a layer, against the measured 0.5), and the mean absolute error was 0.18 eV (20% of the mean size) in rev-vdW-DF2, 0.33 (37%) in r²SCAN+rVV10, 0.18 (21%) in optB88-vdW and 0.27 (30%) in RPBE. These are too few for a pass."], "members": [{"member": "none", "rev-vdW-DF2": -5.82, "r²SCAN+rVV10": -6.5, "optB88-vdW": -5.58, "RPBE": -2.8}, {"member": "(Cp)*, 3 in the cell, or 1.8 a nm² (Cp is cyclopentadienyl, C5H5)", "note": "Its own record lists doubts.", "rev-vdW-DF2": -5.19, "r²SCAN+rVV10": -5.94, "optB88-vdW": -5.01, "RPBE": -1.74}, {"member": "CO*, 11 in the cell, or 6.6 a nm²", "note": "Its own record lists doubts.", "rev-vdW-DF2": -4.57, "r²SCAN+rVV10": -5.04, "optB88-vdW": -4.38, "RPBE": -1.34}, {"member": "H*, 18 in the cell, or 10.8 a nm²", "note": "Its own record lists doubts.", "rev-vdW-DF2": -4.35, "r²SCAN+rVV10": -4.98, "optB88-vdW": -3.9, "RPBE": -0.98}, {"member": "NH*, 18 in the cell, or 10.8 a nm²", "note": "The Mo–C distance is already 2.96 Å in the minimum before this saddle, which is past what counts as a bond. Its own record lists doubts.", "rev-vdW-DF2": -1.76, "r²SCAN+rVV10": -2.4, "optB88-vdW": -1.57, "RPBE": 1.54}, {"member": "O*, 18 in the cell, or 10.8 a nm²", "note": "Its own record lists doubts.", "rev-vdW-DF2": -2.23, "r²SCAN+rVV10": -2.72, "optB88-vdW": -2.16, "RPBE": 0.77}], "agreement": {"margin": 0.05, "all methods but RPBE": {"on_each_member's_sign": {"agree": 6, "disagree": 0}, "on_each_pair's_order": {"agree": 15, "disagree": 0}}, "all methods": {"on_each_member's_sign": {"agree": 4, "disagree": 2}, "on_each_pair's_order": {"agree": 15, "disagree": 0}}, "r²SCAN+rVV10 against rev-vdW-DF2": {"on_each_member's_sign": {"agree": 6, "disagree": 0}, "on_each_pair's_order": {"agree": 15, "disagree": 0}, "mean_difference": -0.61, "mean_absolute_difference_as_percent_of_the_mean_size": 15.3, "mean_absolute_difference_in_changes_between_members_as_percent_of_their_mean_size": 6.7}, "optB88-vdW against rev-vdW-DF2": {"on_each_member's_sign": {"agree": 6, "disagree": 0}, "on_each_pair's_order": {"agree": 15, "disagree": 0}, "mean_difference": 0.22, "mean_absolute_difference_as_percent_of_the_mean_size": 5.5, "mean_absolute_difference_in_changes_between_members_as_percent_of_their_mean_size": 7.1}, "RPBE against rev-vdW-DF2": {"on_each_member's_sign": {"agree": 4, "disagree": 2}, "on_each_pair's_order": {"agree": 15, "disagree": 0}, "mean_difference": 3.23, "mean_absolute_difference_as_percent_of_the_mean_size": 81.0, "mean_absolute_difference_in_changes_between_members_as_percent_of_their_mean_size": 11.5}}}]}